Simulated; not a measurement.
{"formula": "AlTi2VO6", "space_group": "P1", "property": "band gap", "method": {"name": "HSE06, without phonons or spin–orbit coupling", "program": "dft", "known_error": "In our tests on seven magnetic oxides of Ti or V, HSE06's gap was 0.9 to 2.2 eV wider than the measured one."}, "notes": ["Whether the gap is direct is judged in the zone of the magnetic cell, which is twice as large as the crystal's primitive cell and folds its bands.", "HSE06 can hold up moments and open a false gap in a compound that is really a metal, as many with one d electron or a mixed valence are.", "The remaining notes are on the crystal's structure and ground state.", "r²SCAN+U can choose the wrong magnetic order, or give one to a crystal that really has none.", "With a U, an order of the d orbitals can distort a crystal far more than it really does."], "caution": "The crystal's structure or ground state is in some doubt; see the notes after the results.", "values": {"band_gap_eV": 1.61, "gap_type": "indirect, but nearly direct", "least_direct_gap_eV": 1.64, "sizes_of_the_largest_moments_within_atomic_spheres_μB": {"V": 2.02, "Ti": 0.62}}, "structure": {"cell": {"a": 5.04, "b": 5.042, "c": 5.385, "alpha": 62.12, "beta": 89.85, "gamma": 60.13}, "sites": [["Al", "1a", 0, 0, 0], ["Ti", "1a", 0.3008, 0.4037, 0.8977], ["Ti", "1a", 0.7986, 0.4038, 0.3943], ["V", "1a", 0.4975, 0.0058, 0.4958], ["O", "1a", 0.0743, 0.1934, 0.197], ["O", "1a", 0.1865, 0.2, 0.7135], ["O", "1a", 0.3878, 0.5391, 0.1982], ["O", "1a", 0.6106, 0.4792, 0.7167], ["O", "1a", 0.736, 0.8741, 0.199], ["O", "1a", 0.9079, 0.903, 0.712]], "relaxed_in": "r²SCAN+U (U = 1.4 eV on Ti and 1 eV on V)", "starting_structure": "a calculated one from the Alexandria database"}, "ground_state": {"method": "r²SCAN+U", "program": "dft", "energy_above_hull_meV_per_atom": 37, "band_gap_eV": 0.9, "magnetic_order": "antiferromagnetic"}, "notes_on_the_results": {"notes": ["The remaining notes are on the crystal's structure and ground state.", "The crystal's structure is within 0.1 Å of space group R3.", "The crystal's relaxation began in space group R3 with 10 atoms in the primitive cell, and didn't keep that symmetry."]}, "run_times": {"this_property": ["HSE06 single point with band energies (20 atoms, 32 k-points, bands at 5 k-points, spin-polarised): 78 s on 16 vCPUs (AMD EPYC)."]}}